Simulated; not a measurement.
{"film": "amorphous In–Ga–Zn oxide (In:Ga:Zn = 1:1:4)", "defect": "one added H", "method": "Plane-wave PAW DFT in VASP 6.6.1, with the potentials In_d, Ga_d_GW, Zn, O and H, at 450 eV, in a periodic amorphous cell of about 72 metal atoms, made self-consistent at the one k-point (¼, ¼, ¼). Each run begins with a rough one in PBEsol, which in a charged cell gives a BRMIX warning, as it starts from neutral atoms. Every run is a single point at a structure that r²SCAN relaxed in our DFT code, in a cell that a learned potential had quenched. A defect's structure is a minimum from a search about one site. It needn't be the lowest there, nor its charge the stable one. The cell has one defect for about 100 O, and a uniform background cancels any charge. Its O are matched to the perfect film's by the least movement, which also names any vacant site, and a distance from the defect is from the nearest of that site and its H. r²SCAN and LAK are meta-GGAs, and HSE06 is a screened hybrid. A quadrupole coupling, as NMR sees it, is C_Q = eQV_zz/h, where V_zz is the largest principal value in size of the electric field gradient at the nucleus, with the atoms at rest and no spin. η is that tensor's asymmetry, from 0 to 1, and near 1 the sign of C_Q means little. Q is 2.85783 for ²H, −25.58 for ¹⁷O, 772 for ¹¹⁵In, 107 for ⁷¹Ga and 122 for ⁶⁷Zn, in mb (Pyykkö, Mol. Phys. 116, 1328, 2018), the last good to 8%. The cores are frozen, so their polarisation is left out. The atoms described are any H, any hydroxyl's O, the nearest metal to any H on metal and, where electrons are trapped, the nearby metal or pair of metals whose spheres gain most s electrons in r²SCAN. Beside an H, those must also match the metals that hold the electrons in our DFT code. If that leaves no O or no metal, the most changed one is added, which is that within 4 Å whose 1s level the defect moves most, up or down. In, Ga and Zn count as bonded to O within 2.65, 2.35 and 2.5 Å, and to H within 2.45, 2.2 and 2.25, and H to O within 1.3.", "film's_making": "The film is modelled by 6 cubic, periodic and stoichiometric cells of 156 atoms, with no surface and no hydrogen of their own. A learned potential cooled each from a melt, at 10 K/ps from 1,900 to 700 K, at no pressure. 2 more of this film's cells were dropped for beginning to crystallise. r²SCAN relaxed the cells to zero pressure, though a cube keeps a shear stress of about 1 GPa, and aged them: it put a vacancy (neutral, and +2) or a proton at each O, or a hydride beside each metal atom, relaxed, undid that and relaxed again, and kept any form that was over 0.04 eV lower with no O–O or metal–metal bond. A wider search can still find lower ones. A sputtered or ALD film isn't made so, and its structure may differ.", "known_errors": "Against PySCF's r²SCAN with all electrons in 11 small molecules, the gradients at In, Ga and Zn were on average 10 to 12% too small with the usual potentials, and 2 to 4% with semicore ones, which free the next s and p shells. With either they were about 4% too small at O, and 3% too large at H. In four cells of amorphous InGaZnO₄, semicore potentials raised In's by 10%, Ga's by 9% and Zn's by 4%. No value here is corrected for that. In five defects' cells with the usual potentials, a cutoff of 600 eV or four k-points moved an element's in r²SCAN by under 1% on average. No larger cell was tried, and no second code has repeated a film.", "lab_check": "Against seven measured couplings of Zn, Ga and O in crystalline oxides and hydroxides, r²SCAN's median miss was 20%, which misses our bar of 15%, LAK's 20% and HSE06's 18%. r²SCAN's were 20 to 26% too small at three Ga, 43% at the one Zn, and up to 17% too large at three O. With semicore potentials, which we tried afterwards, its median miss was 18%. We found none at In or H, or in a film.", "series": "Quadrupole couplings: added H atoms in amorphous In–Ga–Zn oxide (In:Ga:Zn = 1:1:4)", "cell": {"name": "cell 4, site 130", "atoms_with_no_defect": "In12 Ga12 Zn48 O84", "side_Å": 12.52, "film's_density_g/cm³": 5.7}, "charge": "−1", "hydrogen_is": "a hydroxyl", "atoms_within_4_Å_of_the_defect_or_described_below,_by_their_numbers_in_this_cell,_xyz_in_Å": "H 156: 0.00 0.00 0.00; O 84: -0.95 0.09 -0.18; O 88: 1.15 -1.53 -1.18; Ga 23: -2.02 -1.35 0.54; Zn 37: -2.00 1.45 0.96; In 4: -0.79 -1.44 -2.24; O 97: -1.42 -2.66 -0.60; O 130: -1.32 1.43 2.68; O 126: -1.54 -1.94 2.21; Ga 18: 2.45 -0.76 -2.24; O 85: -3.43 -0.15 0.79; O 113: 3.37 0.79 0.75; O 149: -0.62 0.27 -3.49; Zn 29: 2.64 0.10 2.47; O 106: -0.49 3.11 -1.80; Zn 34: 0.49 1.87 -3.08; O 116: 0.83 -0.35 3.55; O 118: 2.15 0.95 -2.81; Zn 27: -0.02 -3.15 2.16; Ga 22: 1.78 -3.29 -0.91; O 82: -3.06 -1.18 -2.12; In 2: -1.33 -0.39 3.72; In 3: 0.92 4.09 -0.52; In 6: 2.98 2.79 0.80", "about_this_form": ["A wider search in r²SCAN has since found a lower form at this site and charge.", "Its H is bonded as at charge +1, and metals nearby trap the two further electrons. Except in Ga-rich films with no In, such forms nearly always lie over their site's form at +1 in HSE06, even with the Fermi level at the conduction edge.", "The film doesn't go back once this defect is undone, so its changes include a lasting rearrangement."], "nuclei": [{"nucleus": "²H of atom 156", "is": "a hydroxyl's H", "neighbours_(and_how_many_O_each_metal_has)": "nearest O at 0.970 and 2.24 Å; its O has Ga at 1.94 Å (4 O), Zn at 2.06 Å (4 O), In at 2.57 Å (6 O)", "C_Q_MHz": {"r²SCAN": 0.286, "LAK": 0.286, "HSE06": 0.287}, "η": {"r²SCAN": 0.02, "LAK": 0.02, "HSE06": 0.02}}, {"nucleus": "¹⁷O of atom 84", "is": "a hydroxyl's O", "neighbours_(and_how_many_O_each_metal_has)": "Ga at 1.94 Å (4 O), Zn at 2.06 Å (4 O), In at 2.57 Å (6 O); H at 0.970 Å", "from_the_defect_Å": 0.97, "in_the_perfect_film": "Ga at 1.83 Å (4 O), Zn at 1.93 Å (4 O), In at 2.22 Å (6 O)", "moved_from_there_Å": 0.29, "in_the_perfect_film_in_r²SCAN": {"C_Q_MHz": 4.88, "η": 0.27}, "C_Q_MHz": {"r²SCAN": -6.23, "LAK": -6.39, "HSE06": -6.27}, "η": {"r²SCAN": 0.28, "LAK": 0.26, "HSE06": 0.3}}, {"nucleus": "¹¹⁵In of atom 3", "is": "a metal with a share of the trapped electrons", "neighbours": "O at 2.08, 2.12 and 2.15 Å; nearest metal In at 2.77 Å", "from_the_defect_Å": 4.23, "in_the_perfect_film": "O at 2.06, 2.07, 2.08, 2.08 and 2.53 Å; nearest metal Zn at 3.00 Å", "moved_from_there_Å": 0.71, "s_electrons_gained_in_r²SCAN": 0.13, "in_the_perfect_film_in_r²SCAN": {"C_Q_MHz": 209, "η": 0.57}, "C_Q_MHz": {"r²SCAN": -270, "LAK": -275, "HSE06": -290}, "η": {"r²SCAN": 0.45, "LAK": 0.43, "HSE06": 0.45}}, {"nucleus": "¹¹⁵In of atom 6", "is": "a metal with a share of the trapped electrons", "neighbours": "O at 2.04, 2.17, 2.28 and 2.33 Å; nearest metal In at 2.77 Å", "from_the_defect_Å": 4.16, "in_the_perfect_film": "O at 2.08, 2.13, 2.13, 2.17 and 2.37 Å; nearest metal Zn at 3.03 Å", "moved_from_there_Å": 0.38, "s_electrons_gained_in_r²SCAN": 0.1, "in_the_perfect_film_in_r²SCAN": {"C_Q_MHz": -235, "η": 0.38}, "C_Q_MHz": {"r²SCAN": -308, "LAK": -313, "HSE06": -326}, "η": {"r²SCAN": 0.19, "LAK": 0.2, "HSE06": 0.19}}], "other_atoms_within_4_Å": {"columns": "the atom (and its neighbours), its distance from the defect in Å, C_Q in MHz in the perfect film in r²SCAN, the same here in r²SCAN, LAK and HSE06, and η here in r²SCAN", "rows": ["O 88 (InGa2) 2.24 4.87 4.19 3.91 4.33 0.68", "Ga 23 (4 O) 2.49 23.9 25.1 25.5 26.2 0.69", "Zn 37 (4 O) 2.65 29.8 31.2 31.8 32.2 0.78", "In 4 (6 O) 2.77 -194 -209 -208 -221 0.48", "O 97 (In2GaZn) 3.07 2.68 3.28 3.16 3.42 0.92", "O 130 (InZn2) 3.31 4.75 4.08 3.70 4.30 0.31", "O 126 (InGaZn2) 3.32 -1.81 -2.18 -2.09 -2.26 0.44", "Ga 18 (4 O) 3.41 13.3 16.2 16.1 16.8 0.12", "O 85 (InGaZn2, was InGaZn) 3.53 4.78 -2.64 -2.61 -2.67 0.92", "O 113 (In2Zn, was In2Zn2) 3.54 -2.43 3.91 3.54 4.16 0.94", "O 149 (In2Zn2) 3.56 2.37 2.33 2.29 2.42 0.59", "Zn 29 (5 O, was 4 O) 3.61 22.8 27.4 28.0 27.7 0.07", "O 106 (InZn3) 3.62 -2.27 2.35 2.16 2.46 0.61", "Zn 34 (4 O) 3.64 -19.2 -17.8 -18.0 -18.7 0.18", "O 116 (InGaZn2) 3.66 2.82 -2.55 -2.50 -2.63 0.80", "O 118 (GaZn2) 3.66 5.23 5.29 4.89 5.49 0.47", "Zn 27 (4 O) 3.82 -24.4 25.2 25.7 25.6 0.91", "Ga 22 (4 O) 3.85 -15.7 -16.5 -16.5 -17.4 0.17", "O 82 (In3Zn) 3.90 2.43 2.37 2.23 2.53 0.77", "In 2 (6 O) 3.97 87 65 65 70 0.65"]}, "run_times": ["r²SCAN ground state, with core levels and field gradients, in VASP, 2 runs (156 to 157 atoms): 512 to 666 s each on 16 vCPUs (AMD EPYC, Intel Xeon).", "LAK ground state, with core levels and field gradients, in VASP (157 atoms): 809 s on 16 vCPUs (AMD EPYC).", "HSE06 ground state, with core levels and field gradients, in VASP (157 atoms): 3,036 s on 16 vCPUs (Intel Xeon)."]}